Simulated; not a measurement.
{"series": "Responses to fields and strains: Fluorite oxides with 1 Mg on cation sites and 1 anion vacancy, in a cell of 32 formula units, as a (111) film at +3% strain", "what_changes": "the host", "about": "These values are gathered from the members' own records, and the series may have further members that aren't given here. A pair of members is compared in the methods that have both. The methods disagree on it if two put it in opposite orders, each by more than any stated margin, and it's otherwise too close to tell if one is within that margin. Signs are counted likewise. A percentage is null where the mean size is within the margin. Agreement between methods doesn't show that they're right.", "quantities": [{"quantity": "the polar phase's static permittivity normal to the film", "methods_and_checks": ["DFT, for one domain at 0 K, from structures that the learned potential PET-MAD proposed. Each functional has its own relaxations. Against measurements, the static permittivity of stress-free cells in r²SCAN+rVV10 had errors of −31 to +145% (8 values) in HfO2 and its alloys and −11 to +27% (6 values) in ZrO2 and its alloys."], "members": [{"member": "Hf0.5Zr0.5O2", "r²SCAN+rVV10": 26.4, "r²SCAN": 26.8, "PBEsol": 28.5, "LDA": 26.9}, {"member": "HfO2", "r²SCAN+rVV10": 23.6, "r²SCAN": 23.6, "PBEsol": 25.3, "LDA": 25.4}, {"member": "ZrO2", "note": "In every method the polar cell lies 25 to 36% of the way from the pure phase to the tetragonal phase, so its piezoelectric constants can be far from an undistorted one's.", "r²SCAN+rVV10": 36.3, "r²SCAN": 33.0, "PBEsol": 36.9, "LDA": 36.2}], "agreement": {"margin": 0.3, "all methods": {"on_each_member's_sign": {"agree": 3, "disagree": 0}, "on_each_pair's_order": {"agree": 3, "disagree": 0}}, "r²SCAN against r²SCAN+rVV10": {"on_each_member's_sign": {"agree": 3, "disagree": 0}, "on_each_pair's_order": {"agree": 3, "disagree": 0}, "mean_difference": -0.967, "mean_absolute_difference_as_percent_of_the_mean_size": 4.3, "mean_absolute_difference_in_changes_between_members_as_percent_of_their_mean_size": 29.1}, "PBEsol against r²SCAN+rVV10": {"on_each_member's_sign": {"agree": 3, "disagree": 0}, "on_each_pair's_order": {"agree": 3, "disagree": 0}, "mean_difference": 1.47, "mean_absolute_difference_as_percent_of_the_mean_size": 5.1, "mean_absolute_difference_in_changes_between_members_as_percent_of_their_mean_size": 11.8}, "LDA against r²SCAN+rVV10": {"on_each_member's_sign": {"agree": 3, "disagree": 0}, "on_each_pair's_order": {"agree": 3, "disagree": 0}, "mean_difference": 0.733, "mean_absolute_difference_as_percent_of_the_mean_size": 2.8, "mean_absolute_difference_in_changes_between_members_as_percent_of_their_mean_size": 15.0}}}, {"quantity": "the polar phase's e33, in C/m²", "methods_and_checks": ["DFT, for one domain at 0 K, from structures that the learned potential PET-MAD proposed. Each functional has its own relaxations. Signs are for an axis along the polarisation, as counted from the fluorite structure. This quantity wasn't checked against measurements in HfO2 or ZrO2."], "members": [{"member": "Hf0.5Zr0.5O2", "r²SCAN+rVV10": -1.32, "r²SCAN": -1.75, "PBEsol": -1.24, "LDA": -1.13}, {"member": "HfO2", "r²SCAN+rVV10": -1.45, "r²SCAN": -2.18, "PBEsol": -1.42, "LDA": -1.08}, {"member": "ZrO2", "note": "In every method the polar cell lies 25 to 36% of the way from the pure phase to the tetragonal phase, so its piezoelectric constants can be far from an undistorted one's.", "r²SCAN+rVV10": -1.26, "r²SCAN": -1.52, "PBEsol": -1.13, "LDA": -0.96}], "agreement": {"margin": 0.015, "all methods": {"on_each_member's_sign": {"agree": 3, "disagree": 0}, "on_each_pair's_order": {"agree": 2, "disagree": 1}}, "r²SCAN against r²SCAN+rVV10": {"on_each_member's_sign": {"agree": 3, "disagree": 0}, "on_each_pair's_order": {"agree": 3, "disagree": 0}, "mean_difference": -0.473, "mean_absolute_difference_as_percent_of_the_mean_size": 35.2, "mean_absolute_difference_in_changes_between_members_as_percent_of_their_mean_size": 247.4}, "PBEsol against r²SCAN+rVV10": {"on_each_member's_sign": {"agree": 3, "disagree": 0}, "on_each_pair's_order": {"agree": 3, "disagree": 0}, "mean_difference": 0.08, "mean_absolute_difference_as_percent_of_the_mean_size": 6.0, "mean_absolute_difference_in_changes_between_members_as_percent_of_their_mean_size": 52.6}, "LDA against r²SCAN+rVV10": {"on_each_member's_sign": {"agree": 3, "disagree": 0}, "on_each_pair's_order": {"agree": 2, "disagree": 1}, "mean_difference": 0.287, "mean_absolute_difference_as_percent_of_the_mean_size": 21.3, "mean_absolute_difference_in_changes_between_members_as_percent_of_their_mean_size": 94.7}}}, {"quantity": "the polar phase's d33 with its plane clamped, in pm/V", "methods_and_checks": ["DFT, for one domain at 0 K, from structures that the learned potential PET-MAD proposed. Each functional has its own relaxations. Signs are for an axis along the polarisation, as counted from the fluorite structure. This quantity wasn't checked against measurements in HfO2 or ZrO2."], "members": [{"member": "Hf0.5Zr0.5O2", "r²SCAN+rVV10": 3.42, "r²SCAN": 2.18, "PBEsol": 5.06, "LDA": 4.28}, {"member": "HfO2", "r²SCAN+rVV10": 3.47, "r²SCAN": 0.71, "PBEsol": 4.16, "LDA": 6.23}, {"member": "ZrO2", "note": "In every method the polar cell lies 25 to 36% of the way from the pure phase to the tetragonal phase, so its piezoelectric constants can be far from an undistorted one's.", "r²SCAN+rVV10": 18.24, "r²SCAN": 9.14, "PBEsol": 7.52, "LDA": 7.52}], "agreement": {"margin": 0.05, "all methods": {"on_each_member's_sign": {"agree": 3, "disagree": 0}, "on_each_pair's_order": {"agree": 2, "disagree": 1}}, "r²SCAN against r²SCAN+rVV10": {"on_each_member's_sign": {"agree": 3, "disagree": 0}, "on_each_pair's_order": {"agree": 2, "disagree": 0, "too_close_to_tell": 1}, "mean_difference": -4.37, "mean_absolute_difference_as_percent_of_the_mean_size": 52.1, "mean_absolute_difference_in_changes_between_members_as_percent_of_their_mean_size": 53.0}, "PBEsol against r²SCAN+rVV10": {"on_each_member's_sign": {"agree": 3, "disagree": 0}, "on_each_pair's_order": {"agree": 2, "disagree": 0, "too_close_to_tell": 1}, "mean_difference": -2.8, "mean_absolute_difference_as_percent_of_the_mean_size": 51.9, "mean_absolute_difference_in_changes_between_members_as_percent_of_their_mean_size": 83.4}, "LDA against r²SCAN+rVV10": {"on_each_member's_sign": {"agree": 3, "disagree": 0}, "on_each_pair's_order": {"agree": 2, "disagree": 0, "too_close_to_tell": 1}, "mean_difference": -2.37, "mean_absolute_difference_as_percent_of_the_mean_size": 57.1, "mean_absolute_difference_in_changes_between_members_as_percent_of_their_mean_size": 91.0}}}, {"quantity": "the tetragonal phase's static permittivity normal to the film, with its fourfold axis at about 55° to the film's normal", "methods_and_checks": ["DFT, for one domain at 0 K, from structures that the learned potential PET-MAD proposed. Each functional has its own relaxations. Against measurements, the static permittivity of stress-free cells in r²SCAN+rVV10 had errors of −31 to +145% (8 values) in HfO2 and its alloys and −11 to +27% (6 values) in ZrO2 and its alloys."], "members": [{"member": "Hf0.5Zr0.5O2", "note": "In every method the tetragonal cell has distorted with the cell's own period, and only 22 to 33% of the Hf and Zr that could have eight bonds keep them. That can halve its permittivity.", "r²SCAN+rVV10": 24.5, "r²SCAN": 29.4, "PBEsol": 25.9, "LDA": 23.5}, {"member": "HfO2", "note": "In every method the tetragonal cell has distorted with the cell's own period, and only 7 to 26% of the Hf and Zr that could have eight bonds keep them. That can halve its permittivity.", "r²SCAN+rVV10": 23.5, "PBEsol": 24.4, "LDA": 22.4}, {"member": "ZrO2", "note": "In every method the tetragonal cell has distorted with the cell's own period, and only 22% of the Hf and Zr that could have eight bonds keep them. That can halve its permittivity.", "r²SCAN+rVV10": 25.3, "PBEsol": 26.5, "LDA": 24.1}], "agreement": {"margin": 0.2, "all methods": {"on_each_member's_sign": {"agree": 3, "disagree": 0}, "on_each_pair's_order": {"agree": 3, "disagree": 0}}, "PBEsol against r²SCAN+rVV10": {"on_each_member's_sign": {"agree": 3, "disagree": 0}, "on_each_pair's_order": {"agree": 3, "disagree": 0}, "mean_difference": 1.17, "mean_absolute_difference_as_percent_of_the_mean_size": 4.8, "mean_absolute_difference_in_changes_between_members_as_percent_of_their_mean_size": 27.8}, "LDA against r²SCAN+rVV10": {"on_each_member's_sign": {"agree": 3, "disagree": 0}, "on_each_pair's_order": {"agree": 3, "disagree": 0}, "mean_difference": -1.1, "mean_absolute_difference_as_percent_of_the_mean_size": 4.5, "mean_absolute_difference_in_changes_between_members_as_percent_of_their_mean_size": 11.1}}}, {"quantity": "the monoclinic phase's static permittivity normal to the film, with its long axis (when stress-free) at about 55° to the film's normal, its twofold axis at about 55° to the film's normal and the normal within its obtuse angle", "methods_and_checks": ["DFT, for one domain at 0 K, from structures that the learned potential PET-MAD proposed. Each functional has its own relaxations. Against measurements, the static permittivity of stress-free cells in r²SCAN+rVV10 had errors of −31 to +145% (8 values) in HfO2 and its alloys and −11 to +27% (6 values) in ZrO2 and its alloys."], "members": [{"member": "Hf0.5Zr0.5O2", "r²SCAN+rVV10": 20.1, "r²SCAN": 20.5, "PBEsol": 21.0, "LDA": 19.9}, {"member": "HfO2", "r²SCAN+rVV10": 18.8, "r²SCAN": 19.2, "PBEsol": 19.7, "LDA": 18.8}, {"member": "ZrO2", "r²SCAN+rVV10": 20.8, "r²SCAN": 21.1, "PBEsol": 21.6, "LDA": 20.4}], "agreement": {"margin": 0.2, "all methods": {"on_each_member's_sign": {"agree": 3, "disagree": 0}, "on_each_pair's_order": {"agree": 3, "disagree": 0}}, "r²SCAN against r²SCAN+rVV10": {"on_each_member's_sign": {"agree": 3, "disagree": 0}, "on_each_pair's_order": {"agree": 3, "disagree": 0}, "mean_difference": 0.367, "mean_absolute_difference_as_percent_of_the_mean_size": 1.8, "mean_absolute_difference_in_changes_between_members_as_percent_of_their_mean_size": 5.0}, "PBEsol against r²SCAN+rVV10": {"on_each_member's_sign": {"agree": 3, "disagree": 0}, "on_each_pair's_order": {"agree": 3, "disagree": 0}, "mean_difference": 0.867, "mean_absolute_difference_as_percent_of_the_mean_size": 4.4, "mean_absolute_difference_in_changes_between_members_as_percent_of_their_mean_size": 5.0}, "LDA against r²SCAN+rVV10": {"on_each_member's_sign": {"agree": 3, "disagree": 0}, "on_each_pair's_order": {"agree": 3, "disagree": 0}, "mean_difference": -0.2, "mean_absolute_difference_as_percent_of_the_mean_size": 1.0, "mean_absolute_difference_in_changes_between_members_as_percent_of_their_mean_size": 20.0}}}]}